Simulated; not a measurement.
{"formula": "La6As2P3Se", "space_group": "C2/m", "property": "plasma frequency and Fermi velocity", "method": {"name": "r²SCAN+rVV10", "program": "The DFT code and BoltzTraP2 26.3.1", "known_error": "In our tests on 28 metals, its plasma frequencies missed the measured ones by 13% in the median and were mostly too high, most of all in the magnets Fe and FeSn, at 1.7 and 2.6 times the measured."}, "notes": ["BoltzTraP2 interpolated the bands from 1171 irreducible k-points. The sums over the Fermi surface are at 300 K, without spin–orbit coupling. The plasma frequency is Drude's, unscreened. All electrons are taken to have one mean free path λ, which isn't calculated. Correlations that make electrons heavier are left out."], "values": {"plasma_frequency_eV": 2.82, "rms_fermi_velocity_1e5_m_per_s": 6.45, "resistivity_times_mean_free_path_1e-16_ohm_m2": 40.5, "lowest_plasma_frequency_eV": 2.66, "highest_plasma_frequency_eV": 2.93, "resistivity_times_mean_free_path_along_best_axis_1e-16_ohm_m2": 37.0, "resistivity_times_mean_free_path_along_worst_axis_1e-16_ohm_m2": 46.7}, "structure": {"cell": {"a": 18.787, "b": 4.306, "c": 8.627, "beta": 103.37}, "sites": [["La", "4i", 0.166, 0, 0.086], ["La", "4i", 0.1699, 0, 0.5813], ["La", "4i", 0.4986, 0, 0.7593], ["As", "4i", 0.3346, 0, 0.1689], ["P", "2a", 0, 0, 0], ["P", "4i", 0.3345, 0, 0.6661], ["Se", "2c", 0, 0, 0.5]], "relaxed_in": "r²SCAN+rVV10", "starting_structure": "a calculated one from the Alexandria database"}, "ground_state": {"method": "r²SCAN+rVV10", "program": "dft", "energy_above_hull_meV_per_atom": 4, "magnetic_order": "none"}, "notes_on_the_results": {"notes": ["The plasma frequency is 2.93 eV along b, 2.87 at 2° from the normal to the ab plane and 2.66 at 2° from a, with a root mean square of 2.82. On their own k-mesh, these sums have 0.21 states per eV and atom at the Fermi level.", "The resistivity times λ is 37.0 × 10⁻¹⁶ Ω m² along b, 38.9 normal to the ab plane and 46.7 along a, with a harmonic mean of 40.5."]}, "run_times": {"this_property": ["r²SCAN+rVV10 single point with band energies, 7 runs (12 atoms, 135 k-points): from 15 s (bands at 69 k-points) to 72 s (bands at 1,171 k-points) on 16 vCPUs (AMD EPYC), summing to 4.0 min.", "BoltzTraP2, band interpolation and Boltzmann transport, 4 runs (12 atoms): from 3 s (3 bands, 69 irreducible k-points) to 6 s (3 bands, 1,171 irreducible k-points) on 4 vCPUs (AMD EPYC), summing to 16 s.", "Together these used 64 vCPU-minutes."]}}